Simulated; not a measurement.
{"series": "Ions by the loss of OEt from HfClₙ(OEt), in the gas", "what_changes": "the number of Cl ligands, n", "about": "These values are gathered from the members' own records, and the series may have further members that aren't given here. A pair of members is compared in the methods that have both. The methods disagree on it if two put it in opposite orders, each by more than any stated margin, and it's otherwise too close to tell if one is within that margin. Signs are counted likewise. A percentage is null where the mean size is within the margin. Agreement between methods doesn't show that they're right.", "quantities": [{"quantity": "the threshold at 0 K of dissociative attachment, with the electron on what is lost, in eV", "methods_and_checks": ["A threshold is the least energy that an electron has to bring for the parts at rest, with no barrier or resonance calculated, and a negative one means that the step gives out energy. Single points in PySCF, in a triple-zeta basis with diffuse functions (quadruple zeta for CCSD(T)), on ωB97X-D3(BJ) structures, with a shared spin–orbit shift and, unless the value is vertical, zero-point energy. A member may never have been made. Each ion has the lowest form that any start reached. Other isomers weren't searched for, and may lie lower. Thresholds of attachment aren't checked against measurements."], "members": [{"member": "e⁻ + Hf(OEt) → Hf + OEt⁻", "note": "One determinant may give only part of the spin–orbit lowering of the free Hf, so thresholds that produce it may be too high.", "ωB97M-V": 3.58, "PBE0-D3(BJ)": 3.6, "r²SCAN-D4": 3.61, "B2GP-PLYP-D3(BJ)": 3.7, "CCSD(T)": 3.68}, {"member": "e⁻ + HfCl(OEt) → HfCl + OEt⁻", "note": "In the reference determinant of B2GP-PLYP-D3(BJ), HfCl is a mixture of spins (⟨S²⟩ is 0.90, against 0.75 for a pure doublet), which makes B2GP-PLYP-D3(BJ) less sure.", "ωB97M-V": 3.76, "PBE0-D3(BJ)": 3.7, "r²SCAN-D4": 3.77, "B2GP-PLYP-D3(BJ)": 3.92, "CCSD(T)": 3.81}, {"member": "e⁻ + HfCl2(OEt) → HfCl2 + OEt⁻", "note": "In the reference determinant of CCSD(T), HfCl2 is a mixture of spins (⟨S²⟩ is 0.51, against 0.00 for a pure singlet), which makes CCSD(T) and B2GP-PLYP-D3(BJ) less sure.", "ωB97M-V": 3.53, "PBE0-D3(BJ)": 3.72, "r²SCAN-D4": 3.81, "B2GP-PLYP-D3(BJ)": 3.77, "CCSD(T)": 3.63}, {"member": "e⁻ + HfCl3(OEt) → HfCl3 + OEt⁻", "ωB97M-V": 3.79, "PBE0-D3(BJ)": 3.72, "r²SCAN-D4": 3.69, "B2GP-PLYP-D3(BJ)": 3.89, "CCSD(T)": 3.81}], "agreement": {"margin": 0.05, "all methods": {"on_each_member's_sign": {"agree": 4, "disagree": 0}, "on_each_pair's_order": {"agree": 2, "disagree": 1, "too_close_to_tell": 3}}, "PBE0-D3(BJ) against ωB97M-V": {"on_each_member's_sign": {"agree": 4, "disagree": 0}, "on_each_pair's_order": {"agree": 2, "disagree": 0, "too_close_to_tell": 4}, "mean_difference": 0.02, "mean_absolute_difference_as_percent_of_the_mean_size": 2.3, "mean_absolute_difference_in_changes_between_members_as_percent_of_their_mean_size": 89.6}, "r²SCAN-D4 against ωB97M-V": {"on_each_member's_sign": {"agree": 4, "disagree": 0}, "on_each_pair's_order": {"agree": 2, "disagree": 1, "too_close_to_tell": 3}, "mean_difference": 0.055, "mean_absolute_difference_as_percent_of_the_mean_size": 2.9, "mean_absolute_difference_in_changes_between_members_as_percent_of_their_mean_size": 120.8}, "B2GP-PLYP-D3(BJ) against ωB97M-V": {"on_each_member's_sign": {"agree": 4, "disagree": 0}, "on_each_pair's_order": {"agree": 4, "disagree": 0, "too_close_to_tell": 2}, "mean_difference": 0.155, "mean_absolute_difference_as_percent_of_the_mean_size": 4.2, "mean_absolute_difference_in_changes_between_members_as_percent_of_their_mean_size": 47.9}, "CCSD(T) against ωB97M-V": {"on_each_member's_sign": {"agree": 4, "disagree": 0}, "on_each_pair's_order": {"agree": 4, "disagree": 0, "too_close_to_tell": 2}, "mean_difference": 0.0675, "mean_absolute_difference_as_percent_of_the_mean_size": 1.8, "mean_absolute_difference_in_changes_between_members_as_percent_of_their_mean_size": 30.2}}}, {"quantity": "the threshold at 0 K of dissociative ionisation, in eV", "methods_and_checks": ["A threshold is the least energy that an electron has to bring for the parts at rest, with no barrier or resonance calculated, and a negative one means that the step gives out energy. Single points in PySCF, in a triple-zeta basis with diffuse functions (quadruple zeta for CCSD(T)), on ωB97X-D3(BJ) structures, with a shared spin–orbit shift and, unless the value is vertical, zero-point energy. A member may never have been made. Each ion has the lowest form that any start reached. Other isomers weren't searched for, and may lie lower. The check that follows covers only the members that are marked as within it. On 16 measured thresholds of dissociative ionisation (of halomethanes, three hydrides and three carbonyls), ωB97M-V is off by a mean of 0.25 eV (2.1%), which passes the limit of 3% that was set beforehand, as do its trends."], "members": [{"member": "e⁻ + Hf(OEt) → Hf⁺ + OEt + 2 e⁻", "note": "In ωB97M-V, Hf⁺ is a mixture of spins (⟨S²⟩ is 0.91, against 0.75 for a pure doublet), and no energy is corrected for that. One determinant may give only part of the spin–orbit lowering of the free Hf⁺, so thresholds that produce it may be too high. Its own record has more doubts.", "ωB97M-V": 11.59, "PBE0-D3(BJ)": 11.64, "r²SCAN-D4": 11.65, "B2GP-PLYP-D3(BJ)": 11.8, "CCSD(T)": 11.77}, {"member": "e⁻ + HfCl(OEt) → HfCl⁺ + OEt + 2 e⁻", "note": "In ωB97M-V, HfCl⁺ is a mixture of spins (⟨S²⟩ is 0.39, against 0.00 for a pure singlet), and no energy is corrected for that. Its own record has more doubts.", "ωB97M-V": 12.29, "PBE0-D3(BJ)": 12.07, "r²SCAN-D4": 12.1, "B2GP-PLYP-D3(BJ)": 12.49, "CCSD(T)": 12.54}, {"member": "e⁻ + HfCl2(OEt) → HfCl2⁺ + OEt + 2 e⁻", "note": "OEt keeps 1 imaginary mode, of up to 64i cm⁻¹, which pushing the atoms that way didn't remove.", "ωB97M-V": 12.74, "PBE0-D3(BJ)": 12.58, "r²SCAN-D4": 12.65, "B2GP-PLYP-D3(BJ)": 12.84, "CCSD(T)": 12.9}, {"member": "e⁻ + HfCl3(OEt) → HfCl3⁺ + OEt + 2 e⁻", "note": "OEt keeps 1 imaginary mode, of up to 64i cm⁻¹, which pushing the atoms that way didn't remove.", "ωB97M-V": 13.12, "PBE0-D3(BJ)": 12.93, "r²SCAN-D4": 12.96, "B2GP-PLYP-D3(BJ)": 13.25, "CCSD(T)": 13.27}], "agreement": {"margin": 0.05, "all methods": {"on_each_member's_sign": {"agree": 4, "disagree": 0}, "on_each_pair's_order": {"agree": 6, "disagree": 0}}, "PBE0-D3(BJ) against ωB97M-V": {"on_each_member's_sign": {"agree": 4, "disagree": 0}, "on_each_pair's_order": {"agree": 6, "disagree": 0}, "mean_difference": -0.13, "mean_absolute_difference_as_percent_of_the_mean_size": 1.2, "mean_absolute_difference_in_changes_between_members_as_percent_of_their_mean_size": 16.7}, "r²SCAN-D4 against ωB97M-V": {"on_each_member's_sign": {"agree": 4, "disagree": 0}, "on_each_pair's_order": {"agree": 6, "disagree": 0}, "mean_difference": -0.095, "mean_absolute_difference_as_percent_of_the_mean_size": 1.0, "mean_absolute_difference_in_changes_between_members_as_percent_of_their_mean_size": 16.3}, "B2GP-PLYP-D3(BJ) against ωB97M-V": {"on_each_member's_sign": {"agree": 4, "disagree": 0}, "on_each_pair's_order": {"agree": 6, "disagree": 0}, "mean_difference": 0.16, "mean_absolute_difference_as_percent_of_the_mean_size": 1.3, "mean_absolute_difference_in_changes_between_members_as_percent_of_their_mean_size": 7.9}, "CCSD(T) against ωB97M-V": {"on_each_member's_sign": {"agree": 4, "disagree": 0}, "on_each_pair's_order": {"agree": 6, "disagree": 0}, "mean_difference": 0.185, "mean_absolute_difference_as_percent_of_the_mean_size": 1.5, "mean_absolute_difference_in_changes_between_members_as_percent_of_their_mean_size": 6.3}}}, {"quantity": "the threshold at 0 K of dissociative attachment, with the electron on what remains, in eV", "methods_and_checks": ["A threshold is the least energy that an electron has to bring for the parts at rest, with no barrier or resonance calculated, and a negative one means that the step gives out energy. Single points in PySCF, in a triple-zeta basis with diffuse functions (quadruple zeta for CCSD(T)), on ωB97X-D3(BJ) structures, with a shared spin–orbit shift and, unless the value is vertical, zero-point energy. A member may never have been made. Each ion has the lowest form that any start reached. Other isomers weren't searched for, and may lie lower. Thresholds of attachment aren't checked against measurements."], "members": [{"member": "e⁻ + HfCl(OEt) → HfCl⁻ + OEt", "note": "OEt keeps 1 imaginary mode, of up to 64i cm⁻¹, which pushing the atoms that way didn't remove.", "ωB97M-V": 4.98, "PBE0-D3(BJ)": 4.65, "r²SCAN-D4": 4.67, "B2GP-PLYP-D3(BJ)": 5.16, "CCSD(T)": 5.09}, {"member": "e⁻ + HfCl2(OEt) → HfCl2⁻ + OEt", "note": "OEt keeps 1 imaginary mode, of up to 64i cm⁻¹, which pushing the atoms that way didn't remove.", "ωB97M-V": 3.82, "PBE0-D3(BJ)": 3.9, "r²SCAN-D4": 4.07, "B2GP-PLYP-D3(BJ)": 4.03, "CCSD(T)": 3.94}, {"member": "e⁻ + HfCl3(OEt) → HfCl3⁻ + OEt", "note": "OEt keeps 1 imaginary mode, of up to 64i cm⁻¹, which pushing the atoms that way didn't remove.", "ωB97M-V": 4.0, "PBE0-D3(BJ)": 3.98, "r²SCAN-D4": 4.08, "B2GP-PLYP-D3(BJ)": 4.17, "CCSD(T)": 4.02}], "agreement": {"margin": 0.05, "all methods": {"on_each_member's_sign": {"agree": 3, "disagree": 0}, "on_each_pair's_order": {"agree": 2, "disagree": 0, "too_close_to_tell": 1}}, "PBE0-D3(BJ) against ωB97M-V": {"on_each_member's_sign": {"agree": 3, "disagree": 0}, "on_each_pair's_order": {"agree": 3, "disagree": 0}, "mean_difference": -0.09, "mean_absolute_difference_as_percent_of_the_mean_size": 3.4, "mean_absolute_difference_in_changes_between_members_as_percent_of_their_mean_size": 35.3}, "r²SCAN-D4 against ωB97M-V": {"on_each_member's_sign": {"agree": 3, "disagree": 0}, "on_each_pair's_order": {"agree": 2, "disagree": 0, "too_close_to_tell": 1}, "mean_difference": 0.00667, "mean_absolute_difference_as_percent_of_the_mean_size": 5.0, "mean_absolute_difference_in_changes_between_members_as_percent_of_their_mean_size": 48.3}, "B2GP-PLYP-D3(BJ) against ωB97M-V": {"on_each_member's_sign": {"agree": 3, "disagree": 0}, "on_each_pair's_order": {"agree": 3, "disagree": 0}, "mean_difference": 0.187, "mean_absolute_difference_as_percent_of_the_mean_size": 4.4, "mean_absolute_difference_in_changes_between_members_as_percent_of_their_mean_size": 3.4}, "CCSD(T) against ωB97M-V": {"on_each_member's_sign": {"agree": 3, "disagree": 0}, "on_each_pair's_order": {"agree": 3, "disagree": 0}, "mean_difference": 0.0833, "mean_absolute_difference_as_percent_of_the_mean_size": 2.0, "mean_absolute_difference_in_changes_between_members_as_percent_of_their_mean_size": 8.6}}}]}